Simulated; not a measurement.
{"formula": "RbNa2VS4", "space_group": "I-42m", "property": "refractive index and optical absorption", "method": {"name": "r²SCAN+rVV10 by independent particles, moved to HSE06's gap, without excitons, local fields, phonons or spin–orbit coupling", "program": "dft", "known_error": "In our tests on 54 crystals with direct gaps over 1.2 eV, it missed the refractive index measured below the gap by 3% on average, while Abbe numbers were about a quarter too high, and absorption near the edge was often only half the measured."}, "notes": ["The onsets share the error of HSE06's gap. We have no test on such crystals, and in our tests on other compounds of early transition metals HSE06 was usually wider than the measured gap, mostly an edge of absorption, by 0.4 to 1.0 eV.", "Coordinates of k are in the reciprocal axes of the conventional cell.", "The remaining notes are on the crystal's structure and ground state.", "The gap in r²SCAN+rVV10 is typically 20 to 30% too narrow, by our tests."], "values": {"refractive_index_at_long_wavelengths": 2.17, "electronic_permittivity": 4.72, "refractive_index_at_589_nm": 2.43, "birefringence_at_long_wavelengths": 0.022, "birefringence_at_589_nm": 0.001, "abbe_number": null, "onset_of_direct_absorption_at_1_per_μm_eV": 2.41, "onset_above_band_gap_eV": 0.01, "onset_of_direct_absorption_at_10_per_μm_eV": 2.7, "direct_absorption_at_589_nm_per_μm": 0, "efficiency_of_an_ideal_solar_cell_0.5_μm_thick_by_direct_absorption_percent": 14.0}, "structure": {"cell": {"a": 7.078, "c": 8.362}, "sites": [["Rb", "2a", 0, 0, 0], ["Na", "4d", 0, 0.5, 0.25], ["V", "2b", 0, 0, 0.5], ["S", "8i", 0.1777, 0.1777, 0.3548]], "relaxed_in": "r²SCAN+rVV10", "starting_structure": "a calculated one from the Alexandria database"}, "ground_state": {"method": "r²SCAN+rVV10", "program": "dft", "energy_above_hull_meV_per_atom": 37, "magnetic_order": "none"}, "notes_on_the_results": {"notes": ["Every transition is moved up by 0.78 eV, which makes the least direct gap 2.41 eV, as in HSE06. That is also its band gap.", "The transition across r²SCAN+rVV10's least direct gap, at the zone-boundary point k = (0, 0, 1), is weak: its Kane energy 2|p|²/m is 0.82 eV, as a mean over polarisations (0.43 across c and 1.6 along c). That is summed over the 3 transitions within about 0.03 eV of the lowest. The first transition at that point whose mean Kane energy is 1 eV or more lies 1.33 eV higher.", "The polarisations' onsets lie close together: their spread, from where one reaches 1 per μm to where all do, is 0.04 eV.", "Up to 9 eV, the mean ε₂, smoothed by 0.1 eV, has 6 peaks, of which the lowest in energy and the most prominent are 4.7 at 3.2 eV, 6.2 at 4.1 eV, 7.5 at 5.1 eV and 5.0 at 6.5 eV.", "The mean index rises by 0.4263 from 656 to 486 nm, for an Abbe number of 3.4, which doesn't count, since the crystal absorbs at or near those wavelengths.", "Sunlight (AM1.5G) offers 7.4 mA/cm² above the band gap of 2.41 eV, of which a film 500 nm thick on a mirror, with no reflection at its front, absorbs 7.2. With only the radiative loss of a perfect absorber with that gap, a film's efficiency would be 14.0%."]}, "run_times": {"this_property": ["HSE06 single point with band energies (8 atoms, 75 k-points, bands at 4 k-points): 23 s on 16 vCPUs (Intel Xeon).", "r²SCAN+rVV10 single point with independent-particle optics (8 atoms, 72 k-points, 36-point k-mesh for the optics, 76 bands, k·p interpolation between the k-points): 38 s on 4 vCPUs (Intel Xeon).", "r²SCAN+rVV10 single point with independent-particle optics (8 atoms, 72 k-points, 1 k-point for the optics, 20 empty bands): 17 s on 4 vCPUs (Intel Xeon).", "Together these used 9.8 vCPU-minutes."]}}